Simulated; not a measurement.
{"formula": "Sr4AgF10", "space_group": "R-3m", "property": "Bader charges", "method": {"name": "r²SCAN, with Bader's analysis of the density", "program": "our DFT code", "known_error": "In our tests on over 100 crystals, our DFT code's and VASP's mean charges of an element differed by 0.01 e in the median, and by about 0.3 e at most, in perchlorates, where our DFT code's match a calculation with all the electrons."}, "notes": ["Sites are numbered by element in the order of the structure's list, and are given only where an element's atoms differ by 0.05 e or more.", "A Bader charge is not an oxidation state: in a salt it's usually smaller, and in an alloy it also counts how the atoms share the space.", "Our own script averages the atoms' charges, and gives any maximum of the density on a bond between two like atoms of a non-metal or metalloid to those atoms.", "The remaining notes are on the crystal's structure and ground state.", "r²SCAN can choose the wrong magnetic order, or give one to a crystal that really has none."], "caution": "The crystal's structure or ground state is in some doubt; see the notes after the results.", "structure": {"cell": {"a": 4.109, "c": 47.955}, "sites": [["Ag", "3a", 0, 0, 0], ["Sr", "6c", 0, 0, 0.2014], ["Sr", "6c", 0, 0, 0.3954], ["F", "6c", 0, 0, 0.0443], ["F", "6c", 0, 0, 0.1492], ["F", "6c", 0, 0, 0.2538], ["F", "6c", 0, 0, 0.3462], ["F", "6c", 0, 0, 0.4481]], "relaxed_in": "r²SCAN", "starting_structure": "a calculated one from the Alexandria database"}, "values": {"mean_charges_e": {"Ag": 1.31, "Sr": 1.72, "F": -0.82}, "charges_of_unlike_sites_e": {"F1": -0.76, "F2": -0.86, "F3": -0.86, "F4": -0.76, "F5": -0.86}, "mean_basin_volumes_Å3": {"Ag": 14.8, "Sr": 16.4, "F": 15.1}}, "ground_state": {"method": "r²SCAN", "program": "our DFT code", "energy_above_hull_meV_per_atom": 47, "magnetic_order": "ferromagnetic", "kind_of_order_is_decided_in_this_method": false}, "notes_on_the_results": {"notes": ["The remaining notes are on the crystal's structure and ground state.", "The magnetic order is undecided, since the lowest states are too close to rank with confidence.", "Without a U, the gap in r²SCAN of a compound with moments on an open d shell can be several times too narrow."]}, "run_times": {"this_property": ["Our DFT code, r²SCAN single point with Bader charges (15 atoms, 512 k-points, spin-polarised): 31 s on 16 vCPUs (AMD EPYC)."]}}